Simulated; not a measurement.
{"formula": "MnAl2O4", "space_group": "Fd-3m", "property": "relaxed structure and ground state", "method": {"name": "AM05", "program": "VASP 6.6.1", "in_general": "The crystal is relaxed with density functional theory in VASP, a plane-wave PAW code, using AM05, a GGA functional, with spin. DFT starts from a learned potential's guess (PET-MAD or PET-OMat) where that lies near the starting structure, and from the starting structure too where the guess goes far. A few collinear magnetic orders are tried wherever a moment survives, and the relaxation keeps the starting symmetry unless such an order lowers it. All this is at 0 K, for perfectly ordered crystals, without zero-point energy, spin–orbit coupling, a Hubbard U or long-range dispersion forces. VASP gives the energies, forces and stresses, and our own optimiser moves the atoms and the cell, with the stress corrected for the finite cutoff."}, "structure": {"origin_choice": 2, "cell": {"a": 8.201}, "sites": [["Mn", "8a", 0.125, 0.125, 0.125], ["Al", "16d", 0.5, 0.5, 0.5], ["O", "32e", 0.2658, 0.2658, 0.2658]], "relaxed_in": "AM05", "starting_structure": "a calculated one from the Materials Project", "before_relaxation": {"space_group": "Fd-3m", "origin_choice": 2, "cell": {"a": 8.187}, "sites": [["Mn", "8a", 0.125, 0.125, 0.125], ["Al", "16d", 0.5, 0.5, 0.5], ["O", "32e", 0.2664, 0.2664, 0.2664]]}}, "values": {"volume_Å3_per_atom": 9.85, "density_g_per_cm3": 4.16, "band_gap_eV": 2.38, "least_direct_gap_eV": 2.39, "magnetic_order": "antiferromagnetic", "net_spin_moment_μB_per_formula_unit": 0.0, "largest_atomic_spin_moment_μB": 3.83}, "notes_on_the_results": {"notes": ["Relaxed MnAl₂O₄: space group Fd-3m, 14 atoms in the primitive cell, 9.85 Å³ per atom, 4.16 g/cm³", "Neighbours: Mn has 4 O at 2.00 Å [MnO₄ tetrahedron]. Al has 6 O at 1.93 Å [AlO₆ octahedron, angles 82 to 98°]. O has 3 Al at 1.93 Å and 1 Mn at 2.00 Å. The shortest Al–Al distance is 2.90 Å, Mn–Al 3.40 Å and Mn–Mn 3.55 Å.", "Elemental O couldn't be calculated in AM05, so there is no formation energy.", "Magnetism: antiferromagnetic, with no net moment. Spins are opposed in all of the Mn–Mn pairs at 3.55 Å. The spins form alternating (100) layers, 2.1 Å apart. The moments within atomic spheres, whose radii are about 0.4 of each atom's shortest bond and so grow with it, are Mn ±3.83, O ±0.05 μB.", "This is the lowest state found from five collinear starts. On the structure relaxed from parallel spins, rougher runs with fewer k-points give the states these energies in meV per Mn, by the share of Mn–Mn pairs that are opposed: this order (all at 3.55 Å), −50; 3/4 at 3.55 Å, −42; half at 3.55 Å, −31; 1/4 at 3.55 Å, −17.7; parallel, 0. With the full k-points, and relaxed only where that promised a gain, this state lies 50 meV per Mn below parallel spins. This order promised next to none, so its structure is the one to which the parallel start relaxed.", "Band gap (AM05): 2.38 eV, indirect, from a point near k = (0.29, 0.29, 0) to Γ. The least direct gap is 2.39 eV, at Γ. Here k is in the reciprocal axes of the conventional cell."]}, "run_times": {"this_calculation": ["VASP, AM05 single point, 6 runs (14 atoms, spin-polarised): from 25 s (3×3×3 k-mesh, light settings) to 52 s (5×5×5 k-mesh) on 16 vCPUs, summing to 3.6 min.", "VASP, AM05 single point, 3 runs (28 atoms, 32 k-points, spin-polarised, light settings): 71 s to 2.2 min each on 32 vCPUs, summing to 4.9 min.", "The learned potential PET-OMat, finite-difference Hessian to precondition DFT's relaxation (14 atoms): 10 s on 4 vCPUs (AMD EPYC).", "VASP, AM05 relaxation (14 atoms, 4×4×4 k-mesh, spin-polarised, 4 steps): 1.9 min on 16 vCPUs (Intel Xeon).", "VASP, AM05 single point with band energies (14 atoms, 5×5×5 k-mesh, bands at 42 k-points, spin-polarised): 1.8 min on 16 vCPUs (AMD EPYC).", "Together these used 4.5 vCPU-hours."]}}